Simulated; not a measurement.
{"formula": "MnSn3", "space_group": "Cmce", "property": "surface energy and work function", "of": {"face": "(1 0 0)", "termination": "2 Sn, with Mn at 1.62 Å beneath it as cut"}, "method": {"name": "r²SCAN on a slab", "program": "dft", "known_error": "In our r²SCAN tests on four faces of Fe and Ni, work functions were 0.25 to 1.0 eV too low, and Fe's mean surface energy matched measurement; other magnets' are untested."}, "notes": ["The slab was started in the crystal's magnetic order, and no other was tried at the face.", "The surface stress is rough: in our test on one face of a metal, it went from 0.8 to 1.9 N/m with the mesh and the thickness.", "The moments are sizes, for each element's outermost atoms, however deep those lie. Each is within a sphere whose radius is about 0.4 of its atom's shortest bond, so a change in that bond at the face changes the value by that alone.", "The cut breaks 9.6 Sn–Sn (2.97 Å) bonds per nm², for the two new faces together.", "The slab is bare and stoichiometric. A learned potential (PET-OMat) chose its cut and starting positions, from which r²SCAN relaxed it. A reconstruction may have been missed, and no other thickness was tried.", "The values leave out spin–orbit coupling.", "The remaining notes are on the crystal's structure and ground state.", "r²SCAN puts grey tin, the reference for Sn, about 0.1 eV per atom too far below white tin, the metal (against the real difference in Mehl et al., arXiv:2010.07168). So a metal's formation energy can be about 0.1 eV too high for each Sn atom, as our fit to measured intermetallics also finds, with a wide scatter. That changes its energy above the hull only where elemental Sn is a competing phase.", "r²SCAN can give a metal moments that are too large, or that the real one lacks, and can choose the wrong order."], "caution": "The crystal's structure or ground state is in some doubt; see the notes after the results.", "structure": {"cell": {"a": 18.506, "b": 6.426, "c": 6.488}, "sites": [["Mn", "8d", 0.082, 0, 0], ["Sn", "8f", 0, 0.1646, 0.3324], ["Sn", "16g", 0.1697, 0.256, 0.752]], "relaxed_in": "r²SCAN", "starting_structure": "a guess, made by putting other elements into another crystal's structure, and relaxing or resizing it with learned potentials", "slab": {"atoms": 32, "thickness_A": 18.5, "surface_cell": {"a": 6.43, "b": 6.49, "gamma": 90.0}}}, "values": {"surface_energy_J_per_m2": 0.5, "work_function_eV": 4.22, "tensile_surface_stress_averaged_over_directions_N_per_m": -0.3, "outer_atoms_move_out_from_slab_middle_A": {"Sn": -0.05}, "moment_within_spheres_of_topmost_atoms_μB": {"Mn": 3.76}, "their_moment_within_spheres_in_the_crystal_μB": {"Mn": 3.65}}, "ground_state": {"method": "r²SCAN", "program": "dft", "energy_above_hull_meV_per_atom": 73, "magnetic_order": "antiferromagnetic"}, "notes_on_the_results": {"notes": ["The remaining notes are on the crystal's structure and ground state.", "Against the structure on which the magnetic orders were first compared, the lowest one's relaxation strains the crystal by up to 1.3% and shifts atoms by up to 0.08 Å."]}, "run_times": {"this_property": ["The learned potential PET-OMat, first guess at the structure, which DFT may not use (16 atoms): 11 s on 4 vCPUs (AMD EPYC).", "The learned potential PET-OMat, screening and relaxations of candidate slabs, 3 runs (at most 96 atoms): from 92 s (1 face) to 5.2 min (14 faces) on 16 vCPUs (AMD EPYC), summing to 8.3 min.", "r²SCAN relaxation in a fixed cell, 5 runs (spin-polarised, cell with vacuum): from 2.4 min (32 atoms, 24 k-points, 9 steps) to 16 min (64 atoms, 12 k-points, 8 steps) on 16 vCPUs, summing to 32 min.", "r²SCAN single point, 10 runs (spin-polarised): from 76 s (16 atoms, 594 k-points) to 8.7 min (64 atoms, 30 k-points, cell with vacuum) on 16 vCPUs, summing to 33 min.", "Together these used 20 vCPU-hours.", "These runs were for 5 cuts of its faces together."]}}